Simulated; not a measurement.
{"formula": "Tl2BaTe2", "space_group": "R-3m", "property": "band gap", "method": {"name": "HSE06, without phonons or spin–orbit coupling, but for the values that name the coupling", "program": "dft", "known_error": "In our tests on 56 compounds of Tl, Pb or Bi, HSE06 without spin–orbit coupling missed the measured gap by 0.5 eV on average, and was usually too wide."}, "notes": ["The change that spin–orbit coupling makes to the gap is from HSE06 made self-consistent with it.", "In our tests on 16 gaps under 4 eV, HSE06 with the coupling was 0.2 eV narrower than measured on average, and it can be 1 eV narrower in an ionic crystal.", "Coordinates of k are in the reciprocal axes of the conventional cell."], "values": {"band_gap_eV": 1.78, "gap_type": "indirect", "valence_top_at": "Γ", "conduction_bottom_at": "zone-boundary point k = (0.5, 0, 0.5)", "least_direct_gap_eV": 2.22, "least_direct_gap_at": "Γ", "band_gap_with_spin_orbit_eV": 1.56, "gap_type_with_spin_orbit": "direct, or nearly so", "least_direct_gap_with_spin_orbit_eV": 1.56}, "structure": {"cell": {"a": 4.854, "c": 28.055}, "sites": [["Tl", "6c", 0, 0, 0.2012], ["Ba", "3a", 0, 0, 0], ["Te", "6c", 0, 0, 0.4066]], "relaxed_in": "r²SCAN+rVV10", "starting_structure": "a calculated one from the Alexandria database"}, "ground_state": {"method": "r²SCAN+rVV10", "program": "dft", "energy_above_hull_meV_per_atom": 19, "band_gap_eV": 1.56, "band_gap_with_spin_orbit_eV": 1.35, "magnetic_order": "none"}, "run_times": {"this_property": ["HSE06 single point with band energies, 2 runs (5 atoms): 5 s (25 k-points, bands at 1 k-point) and 12 s (50 k-points, bands at 3 k-points) on 16 vCPUs.", "HSE06+SOC single point with band energies (5 atoms, 25 k-points, bands at 1 k-point): 78 s on 16 vCPUs (Intel Xeon).", "Together these used 25 vCPU-minutes."]}}